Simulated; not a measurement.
{"formula": "RuZn3", "space_group": "I4/mmm", "property": "plasma frequency and Fermi velocity", "method": {"name": "r²SCAN", "program": "The DFT code and BoltzTraP2 26.3.1", "known_error": "In our tests on 28 metals, its plasma frequencies missed the measured ones by 13% in the median and were mostly too high, most of all in the magnets Fe and FeSn, at 1.7 and 2.6 times the measured."}, "notes": ["BoltzTraP2 interpolated the bands from 330 irreducible k-points. The sums over the Fermi surface are at 300 K, without spin–orbit coupling. The plasma frequency is Drude's, unscreened. All electrons are taken to have one mean free path λ, which isn't calculated. Correlations that make electrons heavier are left out.", "These are the figures of the magnetic order that is given, and can change much with that order.", "The remaining notes are on the crystal's structure and ground state.", "A crystal with this formula and space group has been made, but this one began from another, predicted structure, and needn't have the same arrangement of atoms.", "r²SCAN can give a metal moments that are too large, or that the real one lacks, and can choose the wrong order."], "caution": "The crystal's structure or ground state is in some doubt; see the notes after the results.", "values": {"plasma_frequency_eV": 4.84, "rms_fermi_velocity_1e5_m_per_s": 5.52, "resistivity_times_mean_free_path_1e-16_ohm_m2": 12.2, "lowest_plasma_frequency_eV": 4.39, "highest_plasma_frequency_eV": 5.64, "resistivity_times_mean_free_path_along_best_axis_1e-16_ohm_m2": 9.01, "resistivity_times_mean_free_path_along_worst_axis_1e-16_ohm_m2": 14.8, "spin_polarisation_of_current_percent": 32}, "structure": {"cell": {"a": 3.66, "c": 8.089}, "sites": [["Ru", "2a", 0, 0, 0], ["Zn", "2b", 0, 0, 0.5], ["Zn", "4d", 0, 0.5, 0.25]], "relaxed_in": "r²SCAN", "starting_structure": "a calculated one from the Alexandria database"}, "ground_state": {"method": "r²SCAN", "program": "dft", "energy_above_hull_meV_per_atom": 61, "magnetic_order": "ferromagnetic"}, "notes_on_the_results": {"notes": ["The plasma frequency is 4.39 eV in the ab plane and 5.64 along c, with a root mean square of 4.84.", "The resistivity times λ is 14.8 × 10⁻¹⁶ Ω m² in the ab plane and 9.01 along c, with a harmonic mean of 12.2.", "The mean plasma frequency is 3.93 eV for the majority spin and 2.83 eV for the minority spin, which add in squares. In these sums the two spins have 0.20 and 0.20 states per eV and atom, with root-mean-square velocities of 6.29 and 4.60 × 10⁵ m/s. With one relaxation time, the current's spin polarisation is 32%, in favour of the majority spin.", "The remaining notes are on the crystal's structure and ground state.", "The crystal lies 61 meV per atom above another structure of this formula, a measured one (COD 7007706) in space group I4/mmm too but with its atoms arranged differently.", "The ground state leaves out spin–orbit coupling, which is strong on Ru, and can change or remove the moments, and with them the order and any gap."]}, "run_times": {"this_property": ["r²SCAN single point with band energies, 3 runs (4 atoms, 3,888 k-points, spin-polarised): from 5 s (bands at 153 k-points) to 9 s (bands at 320 k-points) on 16 vCPUs (AMD EPYC), summing to 21 s.", "BoltzTraP2, band interpolation and Boltzmann transport, 2 runs (4 atoms, 6 bands): 13 s (153 irreducible k-points) and 16 s (330 irreducible k-points) on 4 vCPUs (Intel Xeon).", "Together these used 7.5 vCPU-minutes."]}}